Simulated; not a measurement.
{"formula": "RbTaN2", "space_group": "I-42d", "property": "band gap", "method": {"name": "HSE06, without phonons or spin–orbit coupling, but for the values that name the coupling", "program": "dft", "known_error": "In our tests on 150 semiconductors to which it gave 1 to 4 eV, HSE06 missed the measured gap by 0.3 eV on average, and was up to about 1 eV too narrow in ionic ones."}, "notes": ["HSE06's band edges were sought on its k-mesh, at points where the ground state's bands lie at or near their edges, and where its own levels pointed to a narrower gap. So a place that symmetry doesn't fix is usually taken from those bands, and is only rough.", "The change that spin–orbit coupling makes to the gap is from HSE06 made self-consistent with it.", "Coordinates of k are in the reciprocal axes of the conventional cell."], "structure": {"cell": {"a": 6.011, "c": 8.696}, "sites": [["Rb", "4a", 0, 0, 0], ["Ta", "4b", 0, 0, 0.5], ["N", "8d", 0.4105, 0.25, 0.125]], "relaxed_in": "r²SCAN", "starting_structure": "a calculated one from the Alexandria database"}, "values": {"band_gap_eV": 3.46, "gap_type": "indirect, but nearly direct", "valence_top_at": "Γ", "conduction_bottom_at": "near k = (0, 0, 0.33)", "least_direct_gap_eV": 3.47, "least_direct_gap_at": "Γ", "band_gap_with_spin_orbit_eV": 3.42, "least_direct_gap_with_spin_orbit_eV": 3.43}, "measured": ["Measured on RbTaN2 (Pbca): band gap 2.5 eV (powder, diffuse reflectance)."], "ground_state": {"method": "r²SCAN", "program": "dft", "energy_above_hull_meV_per_atom": 0, "band_gap_eV": 2.81, "band_gap_with_spin_orbit_eV": 2.77, "magnetic_order": "none"}, "notes_on_the_results": {"notes": ["At their nearest, the two edges' k-points lie 0.24 Å⁻¹ apart."]}, "run_times": {"this_property": ["HSE06 single point with band energies, 2 runs (8 atoms): 9 s (3×3×3 k-mesh, bands at 1 k-point) and 32 s (75 k-points, bands at 3 k-points) on 16 vCPUs (Intel Xeon).", "HSE06+SOC single point with band energies (8 atoms, 3×3×3 k-mesh, bands at 1 k-point): 46 s on 16 vCPUs (Intel Xeon).", "Together these used 23 vCPU-minutes."]}}